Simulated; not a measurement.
{"film": "organosilicate glass (SiCOH) with one methyl group to three Si", "guest": "W", "method": "Plane-wave PAW DFT in our DFT code, at Γ, in fixed periodic cells with one added atom of the guest. Many starts were proposed by a learned potential, and r²SCAN found every structure here, with a cutoff of 330 eV, coarse grids and a held total spin. Energies are single points at those structures, with a free spin and the program's search for lower electronic states, in r²SCAN, r²SCAN+rVV10 and PBEsol at 570 eV, and in HSE06 and DD-PBE0 at 510 eV. (The cutoffs are smooth, and the program's warnings quote their upper ends, 10% higher.) Another method may prefer another site, spin or path than r²SCAN's. DD-PBE0 is PBE0 with 1/ε∞ of exact exchange, here 0.48. A full shell with a wide gap was tested for a magnetic state only in r²SCAN. There is no spin–orbit coupling, and no thermal or zero-point term. A cell's highest filled and lowest empty Kohn–Sham levels are given where they lie at the guest, shifted for its images, which can put them outside the gap.", "cells": "The film is modelled by 5 periodic cells, with no surface, which were chosen from 12 for a low energy and a wide gap. Each was built from chosen groups, with no dangling bond, by Wooten, Winer and Weaire's bond switching on our own rough springs, at a chosen 1.72 g/cm³, so its chemistry is assumed, and a deposited film has more defects. The learned potential PET-MAD-S 1.6 then relaxed each, with or without a brief anneal, and kept whichever of 60 or more local disturbances lowered it, and r²SCAN+rVV10 relaxed it to zero stress. This record uses 3 of them.", "check_against_measurements": "We found no measured energy of solution or charge level to check these against. Ten ions' bonds in silica, two silicate glasses and As₂Se₃ were a mean of 3.7% from those in X-ray absorption, and mostly too long, which missed our mark of 3%. The measured ions have compensating charges nearby, which these lack, and six are in a glass of another composition.", "known_errors": "Cells scatter by a median 0.14 eV, and in 10 trials another seed's first search moved the stablest energy by a mean of 0.15 eV (each about 6% of a typical one), and at worst by 0.65 eV. In cells four times as large, 9 energies at charge +1 moved by a mean of 0.02 eV (about 1%), 16 at +2 by 0.10 eV (2%), and 10 at higher charges by 0.25 eV (5%), and at worst by 0.53 eV. About a tenth of charged sites have a potential that is centred away from the guest, and can be further off. VASP's r²SCAN, at the same structures, differed from 21 energies of solution by a mean of 0.04 eV (1.5%). A search twice as hard found a site over 0.1 eV lower for 16 of 81 charges, and ended that much higher for 3. Real films have rarer and deeper sites, and other defects, than a few small cells do, and their density may differ.", "film_alone": {"atoms_in_a_cell": {"Si": 30, "C": 10, "O": 55, "H": 30}, "density_g_per_cm3": 1.79, "r²SCAN_permittivity_at_Γ_as_a_median_of_three_cells": {"static": 3.27, "optical": 2.07}, "gap_at_Γ_eV": {"r²SCAN": 6.36, "r²SCAN+rVV10": 6.22, "PBEsol": 5.68, "HSE06": 7.25, "DD-PBE0": 10.12}}, "definitions": "An energy of solution is that of moving one atom from its own crystal (bcc W, relaxed in each semilocal method on a dense mesh), or from the vacuum, to the lowest site found in a cell. Any electrons go to or from the middle of that method's gap. A real contact sets another Fermi level, and each eV higher adds the charge × 1 eV, so a negative energy needn't mean that the metal dissolves. A charge is the whole cell's, and needn't be the guest's oxidation state. Its images are corrected by Kumagai and Oba's scheme. Charges from 0 to +2 were tried. A learned potential relaxed over 100 starts in a cell, in its voids and its bonds, and at each charge r²SCAN relaxed the lowest few and some others. The guest replaces no atom, so a slow reaction with the film could end lower. A charge has values only if r²SCAN leaves no loose electron, hole or spin in the film in at least half of the cells, though the film's own bonds may take up or give a pair of electrons. A level under 0 or over the gap lies in a band. Two of the film's atoms count as bonded up to 0.33 Å over their covalent radii's sum, unless both are Si, Ge, B or P and they share two or more N, O or C neighbours. A bond is listed as broken or made only if their distance also changes by over 0.5 Å, and a metal's contacts with metals, Si or Ge aren't listed.", "stablest_charge_at_mid-gap": {"r²SCAN": "0", "r²SCAN+rVV10": "0", "PBEsol": "0", "HSE06": "0", "DD-PBE0": "+1"}, "its_mean_energy_of_solution_eV": {"from_its_crystal": {"r²SCAN": 5.2, "r²SCAN+rVV10": 5.3, "PBEsol": 5.79}, "from_the_free_atom": {"r²SCAN": -2.72, "r²SCAN+rVV10": -3.06, "PBEsol": -3.36, "HSE06": -2.27, "DD-PBE0": -1.99}}, "references'_moments_μB": {"the_free_atom": 6.0}, "mean_charge_levels_over_the_valence_edge_eV": {"r²SCAN": {"+2/+1": 1.72, "+1/0": 2.61}, "r²SCAN+rVV10": {"+2/+1": 1.74, "+1/0": 2.67}, "PBEsol": {"+2/+1": 1.64, "+1/0": 2.35}, "HSE06": {"+2/+1": 2.47, "+1/0": 3.34}, "DD-PBE0": {"+2/+1": 4.2, "+1/0": 5.18}}, "methods_agree_on": {"the_stablest_charge": false, "the_sign_from_its_crystal": true, "the_sign_from_the_free_atom": true}, "by_charge": {"0": {"mean_from_its_crystal_eV": {"r²SCAN": 5.2, "r²SCAN+rVV10": 5.3, "PBEsol": 5.79}, "mean_from_the_free_atom_eV": {"r²SCAN": -2.72, "r²SCAN+rVV10": -3.06, "PBEsol": -3.36, "HSE06": -2.27, "DD-PBE0": -1.87}, "r²SCAN_lowest_sites": {"cell 1": {"from_its_crystal_eV": 5.24, "film's_bonds_changed": {"broken": {"C–H": 3}, "made": {"C–H": 1}}, "neighbours_Å": "H 1.69, H 1.70, C 2.07, C 2.11", "guest's_Bader_charge_e": 1.61, "cell's_moment_μB": 2.0, "guest's_Hirshfeld_moment_μB": 1.74, "highest_filled_level": {"over_the_film's_valence_edge_eV": 2.83, "share_on_the_guest": 0.62}, "lowest_empty_level": {"over_the_film's_valence_edge_eV": 5.37, "share_on_the_guest": 0.55}, "atoms_within_3.6_Å_of_the_guest_xyz": "H -1.01 -1.28 -0.45; H -0.50 1.44 -0.75; C 2.02 -0.38 -0.26; C -0.19 0.37 2.07; H 2.46 0.52 0.19; H 2.24 -1.20 0.45; H -0.55 1.41 2.15; H 0.81 0.35 2.54; O -0.29 -0.25 -3.19; Si -1.32 -0.72 3.00; Si 2.98 -0.73 -1.80; H 0.67 -3.41 0.91"}, "cell 2": {"from_its_crystal_eV": 5.17, "film's_bonds_changed": {"broken": {"Si–O": 1, "C–H": 1}}, "neighbours_Å": "H 1.71, O 1.89, C 2.10, Si 2.47, O 2.73", "guest's_Bader_charge_e": 1.49, "cell's_moment_μB": 2.0, "guest's_Hirshfeld_moment_μB": 1.65, "highest_filled_level": {"over_the_film's_valence_edge_eV": 2.92, "share_on_the_guest": 0.62}, "lowest_empty_level": {"over_the_film's_valence_edge_eV": 4.55, "share_on_the_guest": 0.62}, "atoms_within_3.6_Å_of_the_guest_xyz": "H -1.56 -0.40 -0.59; O 0.32 1.82 0.36; C 1.14 -1.72 0.38; H 0.19 -2.29 0.26; Si 1.19 0.02 -2.16; O -1.10 0.37 2.47; H 1.83 -2.07 -0.39; Si 0.30 3.34 -0.22; O 2.82 0.14 -1.85; Si 1.83 -2.01 2.06; O 0.98 -1.08 3.10; O 0.97 -1.33 -3.06; O 0.85 1.23 -3.22; Si 0.10 0.15 3.59"}, "cell 3": {"from_its_crystal_eV": 5.2, "film's_bonds_changed": {"broken": {"C–H": 2}}, "neighbours_Å": "H 1.69, H 1.69, C 2.07, C 2.11, O 2.66", "guest's_Bader_charge_e": 1.62, "cell's_moment_μB": 2.0, "guest's_Hirshfeld_moment_μB": 1.7, "highest_filled_level": {"over_the_film's_valence_edge_eV": 2.95, "share_on_the_guest": 0.61}, "lowest_empty_level": {"over_the_film's_valence_edge_eV": 5.33, "share_on_the_guest": 0.55}, "atoms_within_3.6_Å_of_the_guest_xyz": "H 1.24 0.69 -0.91; H -0.17 -1.61 -0.51; C -1.81 0.76 -0.68; C 0.30 0.41 2.05; H -1.89 0.29 -1.67; H -2.61 0.33 -0.06; H 0.75 1.41 2.12; O 1.94 -1.48 1.07; H -0.64 0.40 2.62; H -1.75 -2.29 0.55; Si 1.36 -0.99 2.53; H 2.13 -1.45 -1.75; H 3.10 0.71 0.39; Si -2.10 2.55 -0.90"}}}, "+1": {"mean_from_its_crystal_eV": {"r²SCAN": 5.77, "r²SCAN+rVV10": 5.74, "PBEsol": 6.28}, "mean_from_the_free_atom_eV": {"r²SCAN": -2.15, "r²SCAN+rVV10": -2.61, "PBEsol": -2.87, "HSE06": -1.98, "DD-PBE0": -1.99}, "r²SCAN_lowest_sites": {"cell 1": {"from_its_crystal_eV": 5.81, "charge_correction_in_that_eV": 0.47, "film's_bonds_changed": {"broken": {"C–H": 2}}, "neighbours_Å": "H 1.68, H 1.68, C 1.85, O 2.17, O 2.32", "guest's_Bader_charge_e": 1.81, "cell's_moment_μB": 1.0, "guest's_Hirshfeld_moment_μB": 0.97, "highest_filled_level": {"over_the_film's_valence_edge_eV": 0.74, "share_on_the_guest": 0.66}, "lowest_empty_level": {"over_the_film's_valence_edge_eV": 3.02, "share_on_the_guest": 0.51}, "atoms_within_3.6_Å_of_the_guest_xyz": "H 0.99 -0.05 1.35; H 1.13 -0.67 -1.05; C 0.20 1.69 -0.71; O -1.38 -1.56 -0.59; O -1.54 -0.64 1.62; H -0.50 2.10 -1.44; Si -2.45 -1.67 0.72; O -1.12 1.75 2.43; Si 1.75 2.75 -0.63; H 2.95 -0.91 1.33; Si -1.67 0.33 2.99; Si -1.56 -2.50 -2.03; H -0.35 -0.91 -3.45"}, "cell 2": {"from_its_crystal_eV": 5.75, "charge_correction_in_that_eV": 0.45, "film's_bonds_changed": {"broken": {"C–H": 1}}, "neighbours_Å": "H 1.68, C 2.14, O 2.15, O 2.18, O 2.63", "guest's_Bader_charge_e": 1.49, "cell's_moment_μB": 3.0, "guest's_Hirshfeld_moment_μB": 2.54, "highest_filled_level": {"over_the_film's_valence_edge_eV": 1.85, "share_on_the_guest": 0.71}, "lowest_empty_level": {"over_the_film's_valence_edge_eV": 4.37, "share_on_the_guest": 0.62}, "atoms_within_3.6_Å_of_the_guest_xyz": "H 1.11 1.26 -0.11; C 1.62 -1.38 0.23; O -0.35 0.60 2.03; O 0.61 -0.53 -2.02; O -2.02 -1.67 0.17; H 2.52 -0.82 0.47; H 1.47 -2.17 0.97; Si 1.44 -1.91 -1.48; O -2.09 2.04 0.82; Si -0.93 2.19 1.92; O 0.11 1.98 -2.64; Si -0.44 -0.54 3.26; Si 0.38 0.53 -3.29; O -1.13 -1.84 2.64; O 0.22 3.17 1.41; O 0.34 -3.10 -1.55; Si -1.73 -2.73 1.42"}, "cell 3": {"from_its_crystal_eV": 5.75, "charge_correction_in_that_eV": 0.47, "film's_bonds_changed": {"broken": {"C–H": 1}}, "neighbours_Å": "H 1.67, O 2.18, C 2.18, O 2.23, O 2.37, O 2.71", "guest's_Bader_charge_e": 1.53, "cell's_moment_μB": 3.0, "guest's_Hirshfeld_moment_μB": 2.51, "highest_filled_level": {"over_the_film's_valence_edge_eV": 2.02, "share_on_the_guest": 0.68}, "lowest_empty_level": {"over_the_film's_valence_edge_eV": 4.46, "share_on_the_guest": 0.59}, "atoms_within_3.6_Å_of_the_guest_xyz": "H -1.64 0.11 0.33; O 0.13 1.94 0.97; C 0.28 -0.37 2.13; O -0.45 -1.41 -1.67; O 0.56 0.77 -2.17; O 2.27 -1.34 -0.64; H 1.32 -0.63 2.36; H -0.38 -1.11 2.59; Si -0.11 1.35 2.54; Si 0.17 -0.61 -2.99; H -2.27 2.22 -0.17; Si 1.75 1.96 -1.98; O 2.88 1.17 -1.10; Si -0.69 -3.02 -1.25; O -1.62 -2.99 0.04; H -2.79 1.29 -1.56; O 1.20 3.15 -1.03; Si 0.75 3.42 0.50"}}}, "+2": {"mean_from_its_crystal_eV": {"r²SCAN": 7.24, "r²SCAN+rVV10": 7.11, "PBEsol": 7.48}, "mean_from_the_free_atom_eV": {"r²SCAN": -0.69, "r²SCAN+rVV10": -1.24, "PBEsol": -1.67, "HSE06": -0.83, "DD-PBE0": -1.12}, "r²SCAN_lowest_sites": {"cell 1": {"from_its_crystal_eV": 7.24, "charge_correction_in_that_eV": 1.84, "film's_bonds_changed": {"broken": {"C–H": 1}}, "neighbours_Å": "H 1.65, O 2.13, C 2.15, O 2.16, O 2.20, O 2.22", "guest's_Bader_charge_e": 1.87, "cell's_moment_μB": 2.0, "guest's_Hirshfeld_moment_μB": 1.66, "highest_filled_level": {"over_the_film's_valence_edge_eV": -0.16, "share_on_the_guest": 0.64}, "lowest_empty_level": {"over_the_film's_valence_edge_eV": 1.96, "share_on_the_guest": 0.63}, "atoms_within_3.6_Å_of_the_guest_xyz": "H 1.31 0.26 -0.97; O 0.44 -0.39 2.04; C 0.75 1.84 0.81; O -0.84 -0.38 -1.95; O -1.70 1.30 -0.52; O 1.08 -1.91 0.29; H 1.77 2.03 0.46; H 0.14 2.71 0.58; Si -1.60 1.12 -2.18; Si 0.76 1.26 2.54; Si 0.82 -2.03 1.97; O -2.34 0.91 1.89; Si 1.54 -2.78 -1.09; Si -2.67 1.94 0.69; O 0.16 -2.81 -1.94; Si -1.01 -1.94 -2.63; H 0.46 2.42 -2.47"}, "cell 2": {"from_its_crystal_eV": 7.03, "charge_correction_in_that_eV": 1.85, "film's_bonds_changed": {"broken": {"C–H": 1}}, "neighbours_Å": "H 1.66, C 2.12, O 2.14, O 2.14, O 2.19, O 2.31, O 2.69", "guest's_Bader_charge_e": 1.93, "cell's_moment_μB": 2.0, "guest's_Hirshfeld_moment_μB": 1.68, "highest_filled_level": {"over_the_film's_valence_edge_eV": -0.14, "share_on_the_guest": 0.65}, "lowest_empty_level": {"over_the_film's_valence_edge_eV": 2.18, "share_on_the_guest": 0.68}, "atoms_within_3.6_Å_of_the_guest_xyz": "H -1.11 -1.23 -0.14; C 1.11 -1.78 -0.32; O -0.18 -0.37 -2.10; O -1.56 0.26 1.44; O 1.17 0.46 1.79; O 2.07 0.94 -0.39; O -0.83 2.48 0.63; H 2.18 -1.59 -0.26; H 0.83 -2.59 0.36; Si 0.40 -1.99 -1.99; Si 2.32 1.49 1.15; Si -2.21 1.80 1.19; Si -1.84 -0.81 2.74; O -0.33 -1.07 3.29; Si 1.02 -0.19 3.35; Si -0.86 0.46 -3.42"}, "cell 3": {"from_its_crystal_eV": 7.44, "charge_correction_in_that_eV": 1.85, "film's_bonds_changed": {"broken": {"C–H": 1}}, "neighbours_Å": "H 1.66, C 2.10, O 2.12, O 2.18, O 2.20, O 2.24", "guest's_Bader_charge_e": 1.95, "cell's_moment_μB": 2.0, "guest's_Hirshfeld_moment_μB": 1.66, "highest_filled_level": {"over_the_film's_valence_edge_eV": -0.19, "share_on_the_guest": 0.61}, "lowest_empty_level": {"over_the_film's_valence_edge_eV": 1.55, "share_on_the_guest": 0.61}, "atoms_within_3.6_Å_of_the_guest_xyz": "H 0.91 -0.86 1.08; C -1.87 -0.42 0.86; O -0.35 1.56 1.40; O 0.54 0.44 -2.07; O 0.06 -1.83 -1.21; O 1.73 1.40 0.20; H -2.61 -0.34 0.04; H -2.02 -1.38 1.37; Si 0.19 -1.08 -2.70; Si -1.92 1.09 1.91; Si 0.94 2.57 1.11; H 3.14 -1.31 -0.67; Si 3.28 1.10 -0.49; Si 1.58 1.67 -2.71; Si 0.47 -3.47 -0.75; O 0.51 -3.45 0.85"}}}}, "doubts": ["The cells are too small for a higher charge, which may be stabler.", "Some of these results are doubtful; see the notes after them."], "notes_on_the_results": {"doubts": ["No lower charge than the stablest was tried.", "At charge +1, the cells' sites rank quite differently in DD-PBE0 than in r²SCAN, so the mean there is probably too high, and its levels unsure."]}, "run_times": ["the guest's starting places, by geometry alone, 3 runs: 22 to 23 s each on 4 vCPUs (Intel Xeon).", "relaxations with a learned potential, and not DFT, 18 runs (126 atoms): 4 to 28 s each on one shared H100.", "relaxations at each charge, in r²SCAN at the searches' cutoff, in our DFT code, 3 runs (126 atoms): 187 to 201 s each on one H100.", "single points in r²SCAN, then r²SCAN+rVV10, then PBEsol, with the search for lower states, in our DFT code, 12 runs (125 to 126 atoms): 50 to 370 s each on 8 vCPUs (AMD EPYC, AMD EPYC 9755, Intel Xeon).", "single points in HSE06, then DD-PBE0, with the search for lower states, in our DFT code, 3 runs (125 atoms): 14 to 23 s each on one H200.", "relaxations at each charge, in r²SCAN at the searches' cutoff, in our DFT code, 2 runs (126 atoms): 435 to 1,323 s each on 4 vCPUs (AMD EPYC 9755).", "single points in HSE06, then DD-PBE0, with the search for lower states, in our DFT code, 9 runs (126 atoms): 30 to 62 s each on one H100.", "relaxations of the film with the guest taken out, in r²SCAN at the searches' cutoff, in our DFT code, 3 runs (125 atoms): 341 to 492 s each on 4 vCPUs (AMD EPYC 9755).", "the free atom in r²SCAN, in our DFT code (1 atoms): 44 s on 8 vCPUs (AMD EPYC).", "the free atom in r²SCAN+rVV10, in our DFT code (1 atoms): 45 s on 8 vCPUs (AMD EPYC).", "the free atom in PBEsol, in our DFT code (1 atoms): 18 s on 8 vCPUs (AMD EPYC).", "the free atom in HSE06, in our DFT code (1 atoms): 46 s on 8 vCPUs (AMD EPYC).", "the free atom in DD-PBE0, in our DFT code (1 atoms): 130 s on 8 vCPUs (Intel Xeon).", "the guest's own crystal, relaxed in r²SCAN, in our DFT code (1 atoms): 10 s on 8 vCPUs (AMD EPYC).", "the guest's own crystal, relaxed in r²SCAN+rVV10, in our DFT code (1 atoms): 9 s on 8 vCPUs (AMD EPYC).", "the guest's own crystal, relaxed in PBEsol, in our DFT code (1 atoms): 8 s on 8 vCPUs (AMD EPYC)."]}